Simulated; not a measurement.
{"formula": "PdF4", "space_group": "Fdd2", "property": "lattice thermal conductivity", "of": {"temperature_K": 600}, "method": {"name": "the phonons' Boltzmann equation with three-phonon, four-phonon and isotope scattering, and wave-like tunnelling between branches, on forces from r²SCAN", "program": "The DFT code, phono3py 4.13 and FourPhonon 1.3, with our own scripts for the force constants", "known_error": "In our test of r²SCAN near 300 K on 7 crystals with such strongly damped phonons, it was typically a factor of 1.4 from the measured value, and mostly too low."}, "notes": ["The conductivity is a mean over directions, for the perfect lattice as it is at 0 K, whether or not that survives to this temperature.", "The force constants were fitted to the forces in 142 randomly displaced supercells, with Born charges found by perturbation theory with r²SCAN.", "The strongest bonds set the cubic forces' share, which says little of a loosely held atom.", "The carriers' medians are weighted by the heat that each mode carries, and that of the free path needn't be the product of the other two. These medians follow whichever modes still carry the heat, so more scattering can raise them.", "Branches are counted from the lowest at each wavevector.", "The phonons' mesh has 900 wavevectors, and a listed mode's share of the heat is that of all its equivalent wavevectors together. The modes nearest Γ also stand for the longer waves that the mesh misses, so their shares, and those of the lowest frequencies, depend on the mesh. The four-phonon rates are sampled at random, so the lifetime and share of a mode that is scattered mostly that way can be far off.", "Tunnelling between branches is in the conductivity, and is left out of the shares of the heat and of the medians.", "The grains' walls are taken to scatter every phonon. The values by axis within one grain have the bulk crystal's tunnelling.", "An element's sites are numbered in the order in which the structure lists them.", "Wavevectors q are in the reciprocal axes of the conventional cell.", "The remaining notes are on the crystal's structure and ground state.", "In our tests on compounds of Rh, Ir, Pd, Pt or Au with oxygen or a halogen, the gap in r²SCAN was typically 30 to 50% narrower than HSE06's, which may itself be too wide."], "caution": "Some of these results are doubtful; see the notes after them.", "structure": {"cell": {"a": 9.16, "b": 9.426, "c": 5.794}, "sites": [["Pd", "8a", 0, 0, 0], ["F", "16b", 0.1132, 0.0895, 0.7807], ["F", "16b", 0.1144, 0.0915, 0.2589]], "relaxed_in": "r²SCAN", "starting_structure": "a measured one from the Crystallography Open Database"}, "values": {"conductivity_W_per_m_K": 1.9, "conductivity_by_axis_W_per_m_K": {"a": 1.9, "b": 2.5, "c": 1.3}, "isotopically_pure_conductivity_W_per_m_K": 1.9, "conductivity_in_100_nm_grains_W_per_m_K": 1.6, "conductivity_by_axis_within_one_100_nm_grain_W_per_m_K": {"a": 1.6, "b": 2.1, "c": 1.1}, "frequency_below_which_heat_is_carried_in_100_nm_grains_cm-1": {"50%": 56, "90%": 171}, "percent_of_heat_by_the_lowest_three_branches_in_100_nm_grains": 81, "lattice_thermal_diffusivity_mm2_per_s": 0.61, "isochoric_heat_capacity_MJ_per_m3_K": 3.11, "heat_carriers": {"median_free_path_nm": 7.6, "median_speed_km_per_s": 2.2, "median_lifetime_ps": 3.2, "percent_of_heat_capacity_that_carries_half_the_heat": 1.4}, "frequency_below_which_heat_is_carried_cm-1": {"50%": 50, "90%": 147}, "percent_of_heat_by_frequency_cm-1": {"0 to 25": 23, "25 to 50": 28, "50 to 75": 25, "75 to 100": 8, "100 to 125": 3, "125 to 150": 2, "150 to 175": 2, "175 to 200": 1, "200 to 225": 2, "over 225": 5}, "percent_of_heat_by_branch": {"1": 23, "2": 40, "3": 21, "4": 3, "5": 1, "6": 1, "7 to 30": 11}, "modes_that_carry_the_most_heat": [{"branch": 3, "at": "q = (0, 1/5, 0)", "equivalent_wavevectors": 2, "frequency_cm-1": 31, "speed_km_per_s": 4.3, "lifetime_ps": 19, "percent_of_heat": 3.1}, {"branch": 2, "at": "q = (0, 0, 1/9)", "equivalent_wavevectors": 2, "frequency_cm-1": 14, "speed_km_per_s": 2.2, "lifetime_ps": 78, "percent_of_heat": 3.0}, {"branch": 2, "at": "q = (0, 1/5, 0)", "equivalent_wavevectors": 2, "frequency_cm-1": 20, "speed_km_per_s": 2.8, "lifetime_ps": 40, "percent_of_heat": 2.8}, {"branch": 2, "at": "q = (0, 1/5, 1/9)", "equivalent_wavevectors": 4, "frequency_cm-1": 25, "speed_km_per_s": 2.6, "lifetime_ps": 27, "percent_of_heat": 2.6}, {"branch": 2, "at": "q = (1/5, 0, 0)", "equivalent_wavevectors": 2, "frequency_cm-1": 20, "speed_km_per_s": 2.6, "lifetime_ps": 40, "percent_of_heat": 2.6}, {"branch": 2, "at": "q = (1/5, 0, 1/9)", "equivalent_wavevectors": 4, "frequency_cm-1": 24, "speed_km_per_s": 2.5, "lifetime_ps": 18, "percent_of_heat": 1.7}, {"branch": 3, "at": "q = (0, 0, 1/9)", "equivalent_wavevectors": 2, "frequency_cm-1": 18, "speed_km_per_s": 2.7, "lifetime_ps": 27, "percent_of_heat": 1.6}, {"branch": 3, "at": "q = (0, 1/5, 1/9)", "equivalent_wavevectors": 4, "frequency_cm-1": 37, "speed_km_per_s": 3.8, "lifetime_ps": 7.3, "percent_of_heat": 1.5}], "heat_capacity_weighted_anharmonic_linewidth_percent_of_frequency": 5.5, "cubic_forces_at_classical_thermal_displacements_percent_of_harmonic": 24, "four_phonon_percent_of_heat_carrying_phonons_scattering": 25, "tunnelling_percent_of_conductivity": 17}, "ground_state": {"method": "r²SCAN", "program": "dft", "energy_above_hull_meV_per_atom": 0, "magnetic_order": "none"}, "notes_on_the_results": {"notes": ["The conductivity would be 32% higher without four-phonon scattering, and 1% lower in the relaxation-time approximation.", "Our own correction for the longest sound waves, which phono3py's mesh samples poorly, gives 10% of the conductivity.", "Tunnelling isn't calculated again for the mean values without four-phonon scattering, with one isotope of each element and in grains, but is held at 0.32 W/(m K).", "By the fitted force constants, the lowest optical mode at Γ is 66 cm⁻¹, with 100% of its kinetic energy on F (55% on F2 and 44% on F1); and the lowest mode of the waves that double the cell, at q = (1/2, 1/2, 1/2), is 43 cm⁻¹, with 51% of its kinetic energy on F (27% on F1 and 25% on F2) and 49% on Pd.", "At 600 K its phonons are strongly damped. Heat then also shifts their frequencies, which is left out, and can change the value by a third or more.", "A separate calculation of its harmonic spectrum, by frozen waves, found no imaginary mode at its own wavevectors."]}, "run_times": {"this_property": ["Drawing of randomly displaced supercells: 1 s on 4 vCPUs (AMD EPYC).", "r²SCAN single point, 58 runs: from 8 s (50 atoms, 9 k-points) to 29 s (50 atoms, 30 k-points) on 16 vCPUs (AMD EPYC), summing to 12 min.", "r²SCAN single point, 88 runs: from 11 s (30 atoms, 12 k-points) to 32 s (50 atoms, 2×2×2 k-mesh) on 4 vCPUs (AMD EPYC), summing to 28 min.", "r²SCAN DFPT permittivity and Born charges with their ground state (10 atoms, 6×6×6 k-mesh, further k-points of its own for the field's response): 18 s on 16 vCPUs (AMD EPYC).", "phono3py and FourPhonon, phonon Boltzmann transport with three-phonon scattering and randomly sampled four-phonon processes, after a fit of force constants to given forces (10 atoms, 900 three-phonon q-points): 3.1 min on 16 vCPUs (Intel Xeon).", "Together these used 6.0 vCPU-hours."]}}